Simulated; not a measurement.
{"formula": "CuMgVO4", "space_group": "Cmcm", "property": "surface energy and band edges", "of": {"face": "(1 1 1)", "termination": "half a plane of MgO2, with Cu at 0.27 Å beneath it as cut"}, "method": {"name": "r²SCAN on a slab, with HSE06 for the band edges that are marked so", "program": "dft", "known_error": "In our tests on ten faces, ionisation energies were on average 0.4 eV off in HSE06 and 0.8 in r²SCAN, and up to 1.1 and 1.7 too low (MgO), and seven faces' affinities 0.3 and 0.4 eV off on average, and up to 0.9 and 1.2; the surface energy is untested."}, "notes": ["The band edges are the crystal's own, and leave out the face's states in the gap.", "The cut leaves half of one plane on each side, and a face that ends in a whole plane can have very different values.", "The cut breaks 12.3 Mg–O (2.09 to 2.12 Å) and 4.9 Cu–O (1.93 Å) bonds per nm², for the two new faces together.", "The slab is bare and stoichiometric. A learned potential (PET-OMat) chose its cut and starting positions, from which r²SCAN relaxed it, with its middle held. A reconstruction may have been missed.", "The remaining notes are on the crystal's structure and ground state.", "r²SCAN binds monovalent Cu in oxides too weakly against divalent Cu and the metal, by about 0.1 eV for each Cu atom in our test against measurement. So it makes Cu₂O unstable against CuO and Cu, though the real one is stable.", "r²SCAN puts Cu's and Ag's filled d levels too high, so such a compound's gap is typically 0.8 to 1.5 eV too narrow, and can close."], "caution": "Some of these results are doubtful; see the notes after them.", "structure": {"cell": {"a": 5.7, "b": 8.624, "c": 6.246}, "sites": [["Cu", "4c", 0, 0.3362, 0.25], ["Mg", "4a", 0, 0, 0], ["V", "4c", 0, 0.6436, 0.25], ["O", "8f", 0, 0.2412, 0.5299], ["O", "8g", 0.2479, 0.0231, 0.25]], "relaxed_in": "r²SCAN", "starting_structure": "a calculated one from the Materials Project", "slab": {"atoms": 140, "thickness_A": 18.9, "surface_cell": {"a": 8.11, "b": 10.34, "gamma": 104.5}}}, "values": {"surface_energy_J_per_m2": 0.85, "ionisation_energy_eV": 5.54, "electron_affinity_eV": 4.19, "ionisation_energy_hse06_eV": 6.45, "electron_affinity_hse06_eV": 3.81, "gap_at_face_eV": 1.17, "filled_surface_states_above_valence_top_eV": 0.19, "tensile_surface_stress_averaged_over_directions_N_per_m": -1.0, "outer_atoms_move_out_from_slab_middle_A": {"O": 0.14, "Mg": -0.82}}, "ground_state": {"method": "r²SCAN", "program": "dft", "energy_above_hull_meV_per_atom": 19, "magnetic_order": "none"}, "notes_on_the_results": {"notes": ["Relaxing moves Cu atoms by up to 1.3 Å, so the values are of a face that has rearranged, and may no longer end as it was cut."]}, "run_times": {"this_property": ["The learned potential PET-OMat, first guess at the structure, which DFT may not use (14 atoms): 11 s on 4 vCPUs (Intel Xeon).", "The learned potential PET-OMat, screening and relaxations of candidate slabs, 3 runs (at most 128 atoms): from 2.9 min (1 face) to 10 min (13 faces) on 16 vCPUs (AMD EPYC), summing to 16 min.", "r²SCAN relaxation in a fixed cell, 6 runs (cell with vacuum): from 16 s (42 atoms, 9 k-points, 6 steps) to 1.9 min (140 atoms, 4 k-points, 7 steps) on 16 vCPUs (AMD EPYC), summing to 5.8 min.", "r²SCAN single point, 5 runs: from 11 s (14 atoms, 96 k-points) to 50 s (42 atoms, 16 k-points, cell with vacuum) on 4 vCPUs (AMD EPYC), summing to 2.0 min.", "r²SCAN single point, 7 runs (cell with vacuum): from 17 s (56 atoms, 6 k-points) to 72 s (140 atoms, 6 k-points) on 16 vCPUs (AMD EPYC), summing to 4.3 min.", "r²SCAN single point with band energies, 3 runs (cell with vacuum): from 49 s (70 atoms, 16 k-points, bands at 22 k-points) to 2.5 min (140 atoms, 6 k-points, bands at 17 k-points) on 16 vCPUs (AMD EPYC), summing to 5.0 min.", "r²SCAN single point with band energies, 2 runs (14 atoms, bands at 1 k-point): 7 s (48 k-points) and 12 s (180 k-points) on 4 vCPUs (AMD EPYC).", "HSE06 single point with band energies (14 atoms, 180 k-points, bands at 3 k-points): 42 s on 16 vCPUs (AMD EPYC).", "HSE06 single point, 2 runs (6 k-points, cell with vacuum): 3.9 min (42 atoms) and 24 min (56 atoms) on 16 vCPUs (AMD EPYC).", "HSE06 single point (84 atoms, 4 k-points, cell with vacuum): 26 min on 32 vCPUs (AMD EPYC).", "Together these used 30 vCPU-hours.", "These runs were for 3 cuts of its faces together."]}}